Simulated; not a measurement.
{"formula": "LaCuHf2N4", "space_group": "Cmcm", "property": "point defect", "of": {"defect": "La on Hf's site"}, "method": {"name": "HSE06 supercell at one k-point, with the atoms held where r²SCAN left them after a search in PBEsol, and corrected for its size", "program": "VASP 6.6.1, with our DFT code for the band gap and the permittivities, and pydefect 0.10.1 for the correction"}, "notes": ["Charges from +1 to −1 were calculated, in a supercell of 80 atoms whose images lie 9.9 Å apart. There, at one mean-value k-point, away from Γ, VASP relaxed eight defect structures with PBEsol, and then, with r²SCAN, the best at each charge that the defect held. A relaxation stops, often at its first step in the second functional, once it is predicted to gain under 4 meV more in the first or 8 meV in the second, and that gain is counted. One that runs out of steps may have up to 50 meV left. The size correction (after Kumagai and Oba) uses a static permittivity of 37 to 90 by axis, from our DFT code's perturbation theory with r²SCAN. That functional gives this crystal a direct gap of only 0.50 eV, so the permittivity is a rough one, from a coarse k-mesh that avoids the points of high symmetry.", "Where La has a partly filled d or f shell, its levels are less sure, since its structures and spins come from semilocal functionals, and a hybrid too can misplace such a shell.", "Only the nearest neighbours are listed, so longer bonds may be left out.", "A shallow level's depth isn't the hybrid's own, since the model takes its mass and permittivity from the study in r²SCAN."], "caution": "The crystal's structure or ground state is in some doubt; see the notes after the results.", "values": {"host_band_gap_eV": 1.01, "stable_charges": [0, -1], "transition_levels": [{"charges": "0/-1", "above_valence_band_eV": 0.0, "below_conduction_band_eV": 1.01, "kind": "shallow acceptor"}]}, "structure": {"cell": {"a": 3.302, "b": 10.955, "c": 11.208}, "sites": [["La", "4c", 0, 0.1028, 0.25], ["Cu", "4c", 0, 0.8375, 0.25], ["Hf", "8f", 0, 0.3657, 0.0556], ["N", "4a", 0, 0, 0], ["N", "4c", 0, 0.4417, 0.25], ["N", "8f", 0, 0.2634, 0.6051]], "relaxed_in": "r²SCAN", "starting_structure": "a calculated one from the Alexandria database"}, "ground_state": {"method": "r²SCAN", "program": "our DFT code", "energy_above_hull_meV_per_atom": 38, "magnetic_order": "none"}, "notes_on_the_results": {"notes": ["VASP then ran HSE06 on two of the defect's structures and on the perfect cell, with the atoms held. Those are the states that were stable in r²SCAN or might become so, with any other spin that lay lowest in PBEsol but that neither of the two could hold, and the hybrid hasn't tested any other charge. The valence-band top is the perfect cell's highest level, moved by r²SCAN's step from its k-point to the true top, and the gap of 1.0 eV is HSE06's by our DFT code. These values leave out spin–orbit coupling, which hardly changes the ground state's gap.", "As the Fermi level rises through the gap, the defect's charge goes from 0 to −1. (0/−1) is shallow: no deeper state of its hole was found, and a hydrogen-like model with a calculated band mass of 0.65 free-electron masses binds it by under 0.01 eV. No positive state was found to be stable in the gap.", "Counting from the valence-band top, the study from r²SCAN's energies, in the same gap, has (0/−1) shallow, under 0.01 eV from the valence-band top by a hydrogen-like model.", "At a charge of −1, it has 6 N at 2.32 to 2.52 Å and 2 Cu at 2.80 Å, where Hf had 6 N at 2.12 to 2.33 Å and 2 Cu at 2.75 Å.", "The remaining notes are on the crystal's structure and ground state.", "In r²SCAN, a gap as narrow as this crystal's is often half the real one, or less."], "on_the_method": {"known_error": "This sort of defect wasn't checked systematically, but donors' levels deeper than 0.1 eV were 0.3 eV from measured ones on average, and anion vacancies' 0.5 eV."}}, "run_times": {"this_property": ["Our DFT code, r²SCAN single point (16 atoms, 48 k-points): 12 s on 4 vCPUs (AMD EPYC).", "Our DFT code, HSE06 single point with band energies (16 atoms, 96 k-points, bands at 2 k-points): 3.9 min on 16 vCPUs (AMD EPYC).", "Our DFT code, r²SCAN single point with band energies (16 atoms, 96 k-points, bands at 4 k-points): 17 s on 4 vCPUs (AMD EPYC).", "Our DFT code, r²SCAN DFPT permittivity and Born charges with their ground state (16 atoms, 40 k-points): 3.6 min on 16 vCPUs (AMD EPYC).", "Our DFT code, r²SCAN DFPT Γ-point phonons with their ground state (16 atoms, 40 k-points): 23 min on 16 vCPUs (AMD EPYC).", "pydefect, finite-size charge corrections, 10 runs: 2 to 4 s each on 4 vCPUs, summing to 24 s.", "Its runs, timed or not, include those on the perfect crystal, and the semilocal search for the defect's structures."]}}